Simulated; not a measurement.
{"formula": "Sc11Nb3O24", "space_group": "P1", "property": "point defect", "of": {"defect": "interstitial O"}, "method": {"name": "r²SCAN supercell at one k-point, searched from several starting structures in PBEsol, corrected for its size, and set against HSE06's band edges", "program": "VASP 6.6.1, with our DFT code for the band edges and the permittivity, and pydefect 0.10.1 for the correction"}, "notes": ["Charges from +2 to −2 were calculated, in a supercell of 228 atoms whose images lie 9.3 Å apart. There, at one mean-value k-point, away from Γ, VASP relaxed 16 defect structures with PBEsol, and then, with r²SCAN, the best at each charge that the defect held. A relaxation stops, often at its first step in the second functional, once it is predicted to gain under 4 meV more in the first or 8 meV in the second, and that gain is counted. One that runs out of steps may have up to 50 meV left. The size correction (after Kumagai and Oba) uses a static permittivity of 24 to 32 by axis.", "Each charge's spin was chosen at a k-point that splits degenerate levels, and in PBEsol unless another came close there, so a higher one may be the true one. Only its likeliest places were calculated, so a lower one may have been missed. Only the nearest neighbours are listed, so longer bonds may be left out.", "The remaining notes are on the crystal's structure and ground state.", "In a wide-gap oxide of Ti, V, Nb, Ta, Mo or W, the gap in r²SCAN is typically 0 to 15% below the measured edge of absorption, by our tests."], "caution": "Some of these results are doubtful; see the notes after them.", "values": {"stable_charges": null, "transition_levels": null, "formation_energy_with_fermi_level_at_valence_band_top_eV": null, "formation_energy_with_fermi_level_in_mid_gap_eV": null}, "structure": {"cell": {"a": 6.071, "b": 6.115, "c": 23.563, "alpha": 92.93, "beta": 92.93, "gamma": 99.26}, "sites": [["Sc", "1a", 0, 0, 0], ["Sc", "1a", 0.0055, 0.8263, 0.1546], ["Sc", "1a", 0.0232, 0.6618, 0.3032], ["Sc", "1a", 0.0427, 0.3941, 0.5692], ["Sc", "1a", 0.0479, 0.1536, 0.8674], ["Sc", "1a", 0.2276, 0.7498, 0.687], ["Sc", "1a", 0.234, 0.5146, 0.9823], ["Sc", "1a", 0.2733, 0.8998, 0.5533], ["Sc", "1a", 0.2733, 0.4138, 0.1175], ["Sc", "1a", 0.3013, 0.6387, 0.8267], ["Sc", "1a", 0.477, 0.0064, 0.9364], ["Sc", "1a", 0.4869, 0.7766, 0.2312], ["Sc", "1a", 0.5118, 0.5088, 0.4986], ["Sc", "1a", 0.5145, 0.1569, 0.8043], ["Sc", "1a", 0.5517, 0.6571, 0.3664], ["Sc", "1a", 0.7315, 0.2608, 0.1857], ["Sc", "1a", 0.7381, 0.0229, 0.4815], ["Sc", "1a", 0.7719, 0.4114, 0.0548], ["Sc", "1a", 0.8048, 0.1451, 0.326], ["Sc", "1a", 0.8108, 0.91, 0.6149], ["Sc", "1a", 0.9805, 0.5099, 0.4354], ["Sc", "1a", 0.9827, 0.2716, 0.7312], ["Nb", "1a", 0.2561, 0.2452, 0.2491], ["Nb", "1a", 0.2724, 0.0849, 0.404], ["Nb", "1a", 0.5113, 0.3189, 0.6517], ["Nb", "1a", 0.5437, 0.8928, 0.0755], ["Nb", "1a", 0.7535, 0.7491, 0.7492], ["Nb", "1a", 0.7675, 0.5817, 0.9041], ["O", "1a", 0.0245, 0.6197, 0.7584], ["O", "1a", 0.0499, 0.5076, 0.8791], ["O", "1a", 0.0536, 0.7042, 0.608], ["O", "1a", 0.0845, 0.3039, 0.0453], ["O", "1a", 0.1282, 0.1694, 0.172], ["O", "1a", 0.1532, 0.1177, 0.3217], ["O", "1a", 0.1628, 0.7614, 0.3865], ["O", "1a", 0.1593, 0.8335, 0.2342], ["O", "1a", 0.1938, 0.6028, 0.5061], ["O", "1a", 0.2252, 0.2024, 0.946], ["O", "1a", 0.2327, 0.407, 0.6796], ["O", "1a", 0.2357, 0.3003, 0.7982], ["O", "1a", 0.2945, 0.865, 0.0103], ["O", "1a", 0.2966, 0.9541, 0.8564], ["O", "1a", 0.3054, 0.7625, 0.1238], ["O", "1a", 0.3386, 0.536, 0.2941], ["O", "1a", 0.3734, 0.4078, 0.4135], ["O", "1a", 0.388, 0.0683, 0.4811], ["O", "1a", 0.4028, 0.0089, 0.6422], ["O", "1a", 0.4027, 0.3687, 0.5769], ["O", "1a", 0.4438, 0.8414, 0.7572], ["O", "1a", 0.4663, 0.6496, 0.9218], ["O", "1a", 0.4731, 0.4564, 0.1962], ["O", "1a", 0.4883, 0.555, 0.0481], ["O", "1a", 0.5304, 0.1952, 0.1043], ["O", "1a", 0.5327, 0.1291, 0.2585], ["O", "1a", 0.5559, 0.0115, 0.3788], ["O", "1a", 0.5919, 0.8156, 0.5481], ["O", "1a", 0.6299, 0.6677, 0.6707], ["O", "1a", 0.6456, 0.3273, 0.7331], ["O", "1a", 0.6525, 0.6142, 0.822], ["O", "1a", 0.6539, 0.2591, 0.8876], ["O", "1a", 0.6823, 0.0989, 0.0081], ["O", "1a", 0.6976, 0.9175, 0.1693], ["O", "1a", 0.7291, 0.71, 0.446], ["O", "1a", 0.7413, 0.8057, 0.296], ["O", "1a", 0.791, 0.3635, 0.505], ["O", "1a", 0.8019, 0.4606, 0.3561], ["O", "1a", 0.8102, 0.2613, 0.632], ["O", "1a", 0.8316, 0.0376, 0.7946], ["O", "1a", 0.852, 0.8461, 0.0719], ["O", "1a", 0.8632, 0.9067, 0.9145], ["O", "1a", 0.8897, 0.568, 0.9808], ["O", "1a", 0.9134, 0.488, 0.1365], ["O", "1a", 0.9455, 0.3479, 0.2563], ["O", "1a", 0.9725, 0.1528, 0.421], ["O", "1a", 0.9734, 0.9499, 0.6994], ["O", "1a", 0.998, 0.0534, 0.5482]], "relaxed_in": "r²SCAN", "starting_structure": "a calculated one from the Materials Project"}, "ground_state": {"method": "r²SCAN", "program": "our DFT code", "energy_above_hull_meV_per_atom": 12, "magnetic_order": "none"}, "notes_on_the_results": {"notes": ["The band edges are HSE06's, by our DFT code, 4.5 eV apart. Aligned by the mean electrostatic potential, HSE06's valence-band top lies 0.66 eV below r²SCAN's, and its conduction-band bottom 0.42 eV above r²SCAN's, whose gap is 3.45 eV with the supercell's settings. Unless it is said below, a deep level stays put while those edges move, so its depth changes by that edge's shift.", "The defect's levels aren't settled, since at a charge of +2 and −2 a run didn't finish or didn't settle.", "The study goes on without counting those runs of the defect, so none of the numbers below is settled. As the Fermi level rises through the gap, the defect's charge goes from +2 to +1, then 0, then −2. (+2/+1) lies 0.03 eV above the valence-band top and 4.49 eV below the conduction-band bottom. (+1/0) lies 1.14 eV above the valence-band top and 3.38 eV below the conduction-band bottom. (0/−2) lies 1.77 eV above the valence-band top and 2.76 eV below the conduction-band bottom. It takes more than one electron at once (negative U), and there the charge −1 lies 0.37 eV higher.", "At a charge of −2, it has 4 Sc at 2.03 to 2.09 Å and 2 O at 2.46 Å. At a charge of 0, it has 1 O at 1.48 Å. At a charge of +1, with one unpaired electron and 72% of the atoms' spin on two O, it has 1 O at 1.35 Å. At a charge of +2, it has 2 O at 1.43 to 1.47 Å.", "Formation energy, not settled: 1.40 eV with the Fermi level in mid-gap (1.21 eV at the valence-band top and −3.12 eV at the conduction-band bottom), under the conditions of growth that favour the defect most, with a chemical potential, counted from the element at 0 K, of −1.10 eV for O, in equilibrium with O₂ gas at 1000 K and 1 bar. Under the conditions that favour it least, it costs 2.81 eV more. Where the energy is below zero, the defect would form until it had moved the Fermi level. These energies put the crystal 12 meV per atom above its competing phases of other formulas, which is within the functional's error, so it is taken as level with them, which narrows the chemical potentials' range or fixes them.", "At a charge of 0 the defect can capture an electron from the conduction-band bottom, which frees 2.39 eV. Its luminescence isn't settled, since with the atoms held the charge of −1 didn't stay on the defect, so these numbers are only for information. The atoms then move, by 5.6 amu^½ Å in mass-weighted distance, and give 2.03 eV to phonons, so the emission peaks at 0.35 eV. Of that relaxation, 0.04 eV is the correction for the cell's size, mostly for the ions' polarisation beyond it. The motion and its forces are only those within the cell. By the forces that set off that motion, the phonons' mean energy is 17 meV, and so the Huang–Rhys factor is 121. That makes the band 0.44 eV wide at half its height in the cold, and 0.78 eV at 300 K. The two states' parabolas cross 0.02 eV up, which is the classical barrier to capture without light. Any error in HSE06's gap passes into these energies. This capture is at the level (0/−1), 2.14 eV above the valence-band top and 2.39 eV below the conduction-band bottom. That isn't among the levels above, since the state at a charge of −1 misses being stable by 0.37 eV where it comes nearest. In that state, with one unpaired electron and 78% of the atoms' spin on two O, it has 4 Sc at 2.09 to 2.24 Å and 6 O at 2.20 to 2.55 Å.", "At a charge of +2 and −2 at least one starting structure didn't settle, or rearranged the whole cell, and is left out. That near the valence-band top, and at so high a charge, (+2/+1) may not lie in the gap at all, given the error of the correction for the cell's size.", "Another form of this crystal is 4 meV per atom lower, so this one may be unstable to a distortion that this supercell can't hold."], "on_the_method": {"known_error": "This sort of defect wasn't checked systematically, but donors' levels deeper than 0.1 eV were 0.4 eV from measured ones on average, and anion vacancies' 0.6 eV; formation energies were 0.5 eV off for Schottky and Frenkel pairs, nearly all in halides, and a like calculation of neutral oxygen vacancies was 0.8 eV off."}}, "run_times": {"this_property": ["Our DFT code, r²SCAN single point (76 atoms, 16 k-points): 23 s on 16 vCPUs (AMD EPYC).", "Our DFT code, HSE06 single point with band energies (76 atoms, 9 k-points, bands at 4 k-points): 12 min on 32 vCPUs (AMD EPYC).", "Our DFT code, r²SCAN single point with band energies (76 atoms, 30 k-points, bands at 4 k-points): 50 s on 16 vCPUs (AMD EPYC).", "Our DFT code, r²SCAN DFPT Γ-point phonons, permittivity and Born charges with their ground state (76 atoms, 16 k-points, further k-points of its own for the field's response): 90 min on 16 vCPUs (AMD EPYC).", "pydefect, finite-size charge corrections, 14 runs: 3 to 6 s each on 4 vCPUs, summing to 59 s.", "Its runs, timed or not, include those on the perfect crystal, and any on an element, but not those behind its hull of competing phases."]}}